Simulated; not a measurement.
{"formula": "Ti2NbAlB8", "space_group": "P6/mmm", "property": "electric field gradients and quadrupole couplings", "method": {"name": "r²SCAN", "program": "dft", "known_error": "In our tests on 74 crystals, 83 quadrupole couplings of various elements lay typically 10% from the measured ones, and within 25% four times in five, though small ones can be far off."}, "notes": ["The gradients are for atoms at rest. Vzz is the tensor's principal value of largest size. A coupling is the size of eQVzz/h, for the isotope's tabulated quadrupole moment Q (Stone, IAEA, INDC(NDS)-0833, 2021). A site's number counts its element's sites in the structure's order."], "caution": "Some of these results are doubtful; see the notes after them.", "structure": {"cell": {"a": 3.03, "c": 13.137}, "sites": [["Ti", "2e", 0, 0, 0.2478], ["Nb", "1a", 0, 0, 0], ["Al", "1b", 0, 0, 0.5], ["B", "4h", "1/3", "2/3", 0.1296], ["B", "4h", "1/3", "2/3", 0.377]], "relaxed_in": "r²SCAN", "starting_structure": "a calculated one, made by putting other elements into a structure from the Materials Project or the Crystallography Open Database and relaxing it with the learned potential PET-OMat"}, "values": {"sites": {"Ti": {"Vzz_1e21_V_per_m2": 1.97, "asymmetry": 0.0, "isotope": "49Ti", "quadrupole_coupling_size_MHz": 11.8, "highest_NQR_line_MHz": 2.52}, "Nb": {"Vzz_1e21_V_per_m2": 4.22, "asymmetry": 0.0, "isotope": "93Nb", "quadrupole_coupling_size_MHz": 32.6, "highest_NQR_line_MHz": 5.44}, "Al": {"Vzz_1e21_V_per_m2": 0.78, "asymmetry": 0.0, "Vzz_axis": "along c", "isotope": "27Al", "quadrupole_coupling_size_MHz": 2.75, "highest_NQR_line_MHz": 0.825}, "B1": {"Vzz_1e21_V_per_m2": 0.22, "asymmetry": 0.0, "isotope": "11B", "quadrupole_coupling_size_MHz": 0.213, "highest_NQR_line_MHz": 0.107}, "B2": {"Vzz_1e21_V_per_m2": 0.61, "asymmetry": 0.0, "isotope": "11B", "quadrupole_coupling_size_MHz": 0.603, "highest_NQR_line_MHz": 0.302}}}, "ground_state": {"method": "r²SCAN", "program": "dft", "energy_above_hull_meV_per_atom": 34, "magnetic_order": "none"}, "notes_on_the_results": {"notes": ["By Löwdin's projections, Al's p orbital along the axis of Vzz holds 0.42 electrons, and the two across it 0.50 each on average. These counts move charge from anions to cations, so they compare only between sites with like neighbours, and to about 0.03 electron. In our tests an imbalance of under 0.2 electron followed the gradient poorly.", "At Ti, Nb, B1 and B2, a coarser mesh of k-points may change the gradient by up to a quarter, or by 0.04 × 10²¹ V/m² where it is small."]}, "run_times": {"this_property": ["r²SCAN single point with electric field gradients (12 atoms, 2,205 k-points): 6 s on 16 vCPUs (AMD EPYC).", "r²SCAN single point with electric field gradients (12 atoms, 1,024 k-points): 8 s on 4 vCPUs (AMD EPYC).", "r²SCAN single point (12 atoms, 1,024 k-points): 12 s on 4 vCPUs (AMD EPYC).", "Together these used 2.9 vCPU-minutes."]}}